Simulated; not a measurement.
{"material": "amorphous Ta₀.₆Ge₀.₄O₂.₃ on Ge₇Sn", "family": "amorphous insulators on silicon, germanium and other cubic channels", "design": {"channel": "Ge7Sn", "host": "Ta", "guest": "Ge", "share": 0.4, "nitrogen": 0}, "what": "one cell of amorphous Ta₀.₆Ge₀.₄O₂.₃", "formula": "Ta18Ge12O69", "method": "Quenched from the melt with the learned potential PET-MAD, which also gave the vibrations, and relaxed with its cell in r²SCAN (our DFT code). The gap with vibrations is from one snapshot, so its difference from the gap at rest is noisy. A gap is at Γ. It passes over one filled level for every 20 anions, and up to as many empty ones that are spread over fewer than ten atoms. The optical permittivity is from r²SCAN in VASP.", "check_against_measurements": {"summary": "This method failed its check, against internal photoemission from one group on 12 channels and photoemission from seven groups on silicon. Between channels, a change in the insulator's conduction edge over the channel's valence edge was 0.68 eV off (root mean square), where 0.5 was allowed and predicting no change gives 0.70. A change of insulator was 0.69 eV off for electrons, against 0.64, and 0.87 for holes, against 0.92. Without silica, both were about twice as far off as predicting no change. Against internal photoemission, the conduction edges of insulators other than silica lay 0.5 eV too low on silicon, on average, and 0.5 eV too high on germanium. Barriers for holes were 0.7 eV too high on average, and Al₂O₃'s and HfO₂'s on silicon 0.9 to 2.3 eV too high. Nine of the alloy channels weren't compared, SiGe among them. The channel's gap, which the barrier for electrons subtracts, is unchecked, as are the density, the permittivity and the bonds.", "properties": {}}, "caveats": ["By our own rule, a cell is partly crystallised if its cations' strongest Bragg peak is over half a perfect crystal's. Glassy ones have 0.15 to 0.4 of it, and some lie between.", "The hybrid's gaps of these glasses can miss those of real films by about 2 eV either way. Silica's is 9.9 eV against a measured 8.9 (Afanas'ev and Stesmans, 2000)."], "quench_ps": 14.1, "partly_crystallised": false, "density_g_cm3": 5.626, "optical_permittivity_zz": 3.337, "gap_ev": {"r2scan": 3.804, "hse06": 4.89, "dielectric_dependent_pbe0": 6.137, "dielectric_dependent_pbe0_with_vibrations": 6.157}, "cations": {"Ge": {"anions_around": 4.083, "median_bond_angstrom": 1.753}, "Ta": {"anions_around": 5.389, "median_bond_angstrom": 1.936}}, "largest_force_left_ev_angstrom": 0.049, "structure_from_learned_potential": {"lattice_angstrom": [[11.62, 0.0, 0.0], [0.0, 11.62, 0.0], [0.0, 0.0, 11.62]], "sites_fractional": [["O", 0.1896, 0.1259, 0.6607], ["O", 0.2132, 0.5443, 0.171], ["O", 0.406, 0.9889, 0.7615], ["Ge", 0.9646, 0.5429, 0.8247], ["Ge", 0.8377, 0.4512, 0.1783], ["O", 0.7715, 0.4001, 0.3016], ["Ta", 0.773, 0.3762, 0.4641], ["Ge", 0.872, 0.0112, 0.3158], ["O", 0.6339, 0.6181, 0.6582], ["O", 0.223, 0.1143, 0.8995], ["Ta", 0.6105, 0.7618, 0.3617], ["O", 0.6518, 0.8321, 0.2177], ["O", 0.6791, 0.0275, 0.0458], ["Ge", 0.3049, 0.6553, 0.1155], ["O", 0.5345, 0.3961, 0.9683], ["O", 0.0965, 0.2413, 0.0585], ["O", 0.9405, 0.1451, 0.3021], ["O", 0.9064, 0.1102, 0.0001], ["O", 0.403, 0.7268, 0.8176], ["O", 0.3169, 0.7754, 0.2114], ["Ta", 0.2419, 0.9225, 0.2148], ["Ta", 0.249, 0.6319, 0.7971], ["O", 0.5418, 0.4239, 0.1871], ["O", 0.8309, 0.9701, 0.8336], ["O", 0.9428, 0.4296, 0.9151], ["O", 0.029, 0.2319, 0.8251], ["O", 0.4129, 0.4803, 0.5441], ["O", 0.253, 0.3268, 0.7883], ["Ta", 0.7654, 0.0905, 0.9192], ["O", 0.3408, 0.9992, 0.5383], ["Ta", 0.7873, 0.6487, 0.6059], ["O", 0.7849, 0.8102, 0.0199], ["Ge", 0.5283, 0.4902, 0.3185], ["O", 0.906, 0.7703, 0.6069], ["Ge", 0.4097, 0.875, 0.8621], ["Ta", 0.4327, 0.8591, 0.5298], ["Ta", 0.5086, 0.111, 0.7196], ["O", 0.9449, 0.9072, 0.3959], ["O", 0.9609, 0.5351, 0.2326], ["Ta", 0.1107, 0.5009, 0.283], ["O", 0.0218, 0.8795, 0.9247], ["O", 0.4842, 0.6941, 0.4622], ["Ta", 0.1836, 0.0369, 0.5247], ["Ta", 0.8735, 0.8179, 0.8889], ["Ge", 0.7128, 0.0706, 0.5091], ["Ta", 0.333, 0.608, 0.4818], ["O", 0.1088, 0.5503, 0.7896], ["O", 0.73, 0.0142, 0.3685], ["O", 0.0718, 0.9396, 0.5841], ["O", 0.5928, 0.4145, 0.4334], ["O", 0.3061, 0.9027, 0.9704], ["O", 0.9376, 0.3362, 0.4648], ["O", 0.511, 0.8946, 0.3926], ["O", 0.1059, 0.3421, 0.2978], ["O", 0.3855, 0.5361, 0.3352], ["O", 0.3265, 0.5178, 0.8896], ["Ta", 0.2376, 0.1778, 0.0444], ["Ge", 0.9287, 0.9033, 0.5459], ["O", 0.6124, 0.6148, 0.2934], ["O", 0.7893, 0.2519, 0.8969], ["Ta", 0.9408, 0.271, 0.9651], ["O", 0.4956, 0.2426, 0.6102], ["O", 0.8358, 0.0169, 0.5836], ["O", 0.8092, 0.5419, 0.4888], ["O", 0.2966, 0.774, 0.5021], ["O", 0.4932, 0.4311, 0.7553], ["O", 0.8959, 0.3317, 0.1142], ["O", 0.5587, 0.8579, 0.8868], ["O", 0.1862, 0.7842, 0.8082], ["O", 0.8747, 0.5543, 0.7055], ["O", 0.5855, 0.0363, 0.5792], ["O", 0.7209, 0.7588, 0.4732], ["O", 0.4452, 0.2132, 0.8276], ["O", 0.2123, 0.691, 0.0004], ["O", 0.1745, 0.5701, 0.4122], ["O", 0.2783, 0.6084, 0.6431], ["O", 0.7016, 0.3893, 0.6163], ["Ge", 0.1686, 0.2045, 0.7853], ["Ta", 0.5902, 0.7198, 0.7904], ["O", 0.7361, 0.2158, 0.479], ["O", 0.2915, 0.0694, 0.1599], ["O", 0.4443, 0.616, 0.0874], ["O", 0.9357, 0.669, 0.8993], ["Ta", 0.539, 0.3955, 0.6063], ["O", 0.1295, 0.888, 0.1133], ["Ta", 0.5774, 0.5192, 0.0526], ["Ge", 0.7341, 0.9093, 0.1222], ["O", 0.3342, 0.2995, 0.0237], ["Ge", 0.0195, 0.2444, 0.3806], ["O", 0.6019, 0.6154, 0.912], ["O", 0.7399, 0.524, 0.091], ["O", 0.1905, 0.9577, 0.3596], ["O", 0.6425, 0.1018, 0.7995], ["Ge", 0.1639, 0.8339, 0.9542], ["O", 0.8649, 0.953, 0.1806], ["O", 0.52, 0.8144, 0.6543], ["O", 0.7516, 0.7594, 0.7775], ["Ta", 0.3937, 0.368, 0.8716], ["O", 0.1294, 0.1681, 0.4465]]}, "structure_after_r2scan": {"lattice_angstrom": [[11.328, -0.081, -0.203], [-0.081, 11.602, 0.084], [-0.203, 0.084, 11.756]], "sites_fractional": [["O", 0.188, 0.1203, 0.6676], ["O", 0.2119, 0.5442, 0.1692], ["O", 0.4037, 0.9806, 0.7654], ["Ge", 0.967, 0.5443, 0.8282], ["Ge", 0.8354, 0.4462, 0.1827], ["O", 0.7704, 0.3907, 0.3033], ["Ta", 0.7674, 0.3701, 0.4656], ["Ge", 0.868, 0.0135, 0.3172], ["O", 0.6337, 0.616, 0.6565], ["O", 0.2175, 0.1029, 0.9046], ["Ta", 0.6118, 0.7662, 0.3567], ["O", 0.6482, 0.8325, 0.2098], ["O", 0.669, 0.0248, 0.0363], ["Ge", 0.3075, 0.6584, 0.1227], ["O", 0.5336, 0.3915, 0.9653], ["O", 0.098, 0.2335, 0.0614], ["O", 0.9338, 0.1508, 0.31], ["O", 0.8974, 0.1078, 0.003], ["O", 0.4124, 0.7267, 0.824], ["O", 0.3251, 0.7739, 0.2205], ["Ta", 0.2565, 0.9259, 0.2254], ["Ta", 0.2541, 0.6399, 0.7919], ["O", 0.5296, 0.4285, 0.1845], ["O", 0.8272, 0.9693, 0.8359], ["O", 0.9564, 0.4271, 0.9165], ["O", 0.0166, 0.2183, 0.8286], ["O", 0.4021, 0.4846, 0.5384], ["O", 0.2368, 0.3232, 0.7942], ["Ta", 0.7564, 0.0893, 0.9127], ["O", 0.3536, 0.0143, 0.551], ["Ta", 0.7888, 0.6424, 0.6023], ["O", 0.793, 0.8114, 0.0234], ["Ge", 0.5213, 0.4933, 0.3145], ["O", 0.9144, 0.761, 0.6039], ["Ge", 0.4233, 0.8734, 0.8699], ["Ta", 0.4452, 0.8733, 0.5288], ["Ta", 0.4926, 0.1087, 0.7085], ["O", 0.9443, 0.9065, 0.3944], ["O", 0.9571, 0.5367, 0.235], ["Ta", 0.1122, 0.5066, 0.2847], ["O", 0.0307, 0.8851, 0.9275], ["O", 0.4877, 0.7005, 0.461], ["Ta", 0.1883, 0.0371, 0.5287], ["Ta", 0.8788, 0.8196, 0.893], ["Ge", 0.7092, 0.062, 0.5078], ["Ta", 0.3335, 0.6227, 0.4794], ["O", 0.1089, 0.5597, 0.7815], ["O", 0.7234, 0.0105, 0.3679], ["O", 0.0766, 0.9342, 0.5825], ["O", 0.5836, 0.4102, 0.4282], ["O", 0.3252, 0.9004, 0.9798], ["O", 0.9357, 0.3328, 0.4761], ["O", 0.507, 0.897, 0.3823], ["O", 0.1043, 0.3478, 0.3093], ["O", 0.3796, 0.5473, 0.3328], ["O", 0.329, 0.5172, 0.8811], ["Ta", 0.2412, 0.169, 0.0465], ["Ge", 0.9298, 0.8954, 0.5421], ["O", 0.6138, 0.6163, 0.2987], ["O", 0.783, 0.2527, 0.8953], ["Ta", 0.9386, 0.2686, 0.9683], ["O", 0.48, 0.2386, 0.5958], ["O", 0.8349, 0.0053, 0.5828], ["O", 0.8072, 0.5373, 0.4876], ["O", 0.3013, 0.792, 0.5013], ["O", 0.4866, 0.4222, 0.7466], ["O", 0.8928, 0.3317, 0.1133], ["O", 0.577, 0.8574, 0.8849], ["O", 0.195, 0.7914, 0.8129], ["O", 0.8714, 0.549, 0.7096], ["O", 0.5773, 0.024, 0.5707], ["O", 0.7238, 0.7628, 0.4723], ["O", 0.434, 0.2095, 0.8134], ["O", 0.2124, 0.6946, 0.0062], ["O", 0.1702, 0.5886, 0.4096], ["O", 0.2861, 0.6247, 0.6407], ["O", 0.6946, 0.3858, 0.6131], ["Ge", 0.1587, 0.1933, 0.7906], ["Ta", 0.5967, 0.717, 0.7872], ["O", 0.729, 0.2091, 0.4837], ["O", 0.3091, 0.0705, 0.1665], ["O", 0.4473, 0.6237, 0.0836], ["O", 0.9407, 0.6691, 0.9029], ["Ta", 0.5276, 0.3916, 0.5986], ["O", 0.1433, 0.8963, 0.118], ["Ta", 0.5731, 0.5176, 0.0478], ["Ge", 0.732, 0.9103, 0.116], ["O", 0.3365, 0.2915, 0.0156], ["Ge", 0.0185, 0.2481, 0.3896], ["O", 0.6056, 0.6106, 0.9086], ["O", 0.7367, 0.524, 0.0963], ["O", 0.1997, 0.9661, 0.3646], ["O", 0.6364, 0.1041, 0.7824], ["Ge", 0.1758, 0.8384, 0.9583], ["O", 0.8613, 0.9629, 0.1811], ["O", 0.5246, 0.8119, 0.6548], ["O", 0.7602, 0.7591, 0.776], ["Ta", 0.3881, 0.3652, 0.866], ["O", 0.1316, 0.17, 0.4544]]}, "run_times": ["r²SCAN and HSE06 on the channel's crystal in our DFT code (8 atoms): 55 s on 16 vCPUs (Intel Xeon).", "melt, quench and vibrations of the glass with PET-MAD, 6 runs (99 atoms): 1,919 to 2,270 s each on 4 vCPUs (AMD EPYC).", "r²SCAN relaxation of the glass in our DFT code, 6 runs (99 atoms): 188 to 647 s each on 16 vCPUs (AMD EPYC, Intel Xeon).", "levels of the glass in our DFT code, once with HSE06 and twice with dielectric-dependent PBE0, 6 runs (99 atoms): 262 to 554 s each on 16 vCPUs (AMD EPYC, Intel Xeon).", "melt and quench of the insulator on the channel with PET-MAD, 10 runs (236 atoms): 943 to 2,029 s each on 16 vCPUs (AMD EPYC).", "r²SCAN relaxation of the stack in our DFT code, 10 runs (236 atoms): 318 to 1,312 s each on 16 vCPUs (AMD EPYC, Intel Xeon)."]}